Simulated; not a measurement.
{"formula": "BaCaAlF7", "space_group": "P2/c", "property": "orbital make-up of the electronic states", "method": {"name": "r²SCAN, with Löwdin's projections of the states", "program": "our DFT code", "known_error": "In our tests on 61 crystals, our DFT code and VASP agreed within 0.05 eV on a centre and 1 point on a share nine times in ten, but another choice of orbitals often changes a share by 10 to 60% of itself, and typically moves a centre by 0.1 eV, or by 0.3 for an early metal's d and 0.7 for a metal's p."}, "notes": ["Our DFT code projects the states on free atoms' orbitals, made orthogonal by Löwdin's method, and our own script averages over energy, so counts and shares are approximate.", "A shell's centre is the mean energy of the middle 80% of its filled states, over all its element's atoms, and its marks are the means around their 10% and 90% points. Its count includes its share of the bonds, so a formally empty shell has one too.", "What a shell has below the lowest energy that is counted, as in the 2s bands of N, O and F, is left out, so its count can be short.", "Energies are from the valence-band top, and states are counted down to −12 eV, or −17 for Ba 5p. A shell may have gaps between its marks, so its centre is a mean and needn't be a level. Weight in a distant band can pull a mark far out, and the centre too.", "The shares of the highest filled and the lowest empty state are means over any states that are degenerate with them. Those within 0.3 eV can differ, since a flatter band nearby can outweigh that state.", "The empty d shells of Ba and Ca are projected on for the shares, and not for the counts.", "The d shells of Ba and Ca are wide enough to take in part of the neighbours' states, so their weight in the filled states can be too high.", "These states are calculated without spin–orbit coupling, which would split Ba 5p.", "The remaining notes are on the crystal's structure and ground state.", "The gap of a halide in r²SCAN is typically 25 to 35% too narrow, by our tests."], "caution": "Some of these results are doubtful; see the notes after them.", "values": {"filled_shells": {"Ba 5p": {"electrons_per_atom": 5.9, "centre_eV": -8.55, "lower_mark_eV": -8.7, "upper_mark_eV": -7.4}, "Al 3p": {"electrons_per_atom": 0.5, "centre_eV": -3.22, "lower_mark_eV": -4.7, "upper_mark_eV": -2.1}, "F 2p": {"electrons_per_atom": 5.8, "centre_eV": -1.73, "lower_mark_eV": -3.5, "upper_mark_eV": -0.5}}, "shares_within_0.3_eV_of_the_valence_band_top_percent": {"F 2p": 98, "Ca 3d": 1, "the rest": 1}, "shares_within_0.3_eV_of_the_conduction_band_bottom_percent": {"Ba 5d": 5, "Ca 3d": 2, "F 2p": 2, "Al 3p": 1, "the rest": 91}, "shares_of_the_highest_filled_state_percent": {"F 2p": 98, "Ba 5d": 1, "the rest": 1}, "shares_of_the_lowest_empty_state_percent": {"Ba 5d": 4, "Ca 3d": 1, "F 2p": 1, "the rest": 94}}, "structure": {"cell": {"a": 5.349, "b": 5.366, "c": 19.323, "beta": 103.73}, "sites": [["Ba", "4g", 0.1822, 0.2389, 0.4325], ["Ca", "2e", 0, 0.6784, 0.25], ["Ca", "2f", 0.5, 0.2051, 0.25], ["Al", "4g", 0.3183, 0.226, 0.6195], ["F", "4g", 0.0041, 0.282, 0.5606], ["F", "4g", 0.1581, 0.0304, 0.6756], ["F", "4g", 0.224, 0.3612, 0.3079], ["F", "4g", 0.2619, 0.4848, 0.674], ["F", "4g", 0.3398, 0.0464, 0.0658], ["F", "4g", 0.3838, 0.8604, 0.3188], ["F", "4g", 0.4639, 0.4076, 0.5641]], "relaxed_in": "r²SCAN", "starting_structure": "a measured one from the Crystallography Open Database"}, "ground_state": {"method": "r²SCAN", "program": "our DFT code", "energy_above_hull_meV_per_atom": 0, "magnetic_order": "none"}, "notes_on_the_results": {"notes": ["The highest energy at which Ba 5p holds most of the states is −8.38 eV, and the next band begins 3.60 eV above that.", "The rest of the states lies in shells that aren't named, such as most elements' outer s, or in no orbital, as between the atoms. At the conduction-band bottom it is so large that the named shells are a poor description. Most metals' empty p shells aren't projected on, so their neighbours' counts and shares take in part of that weight."]}, "run_times": {"this_property": ["Our DFT code, r²SCAN single point with density of states, 2 runs (40 atoms, 75 k-points, 363-point k-mesh for the density of states): 77 to 93 s each on 16 vCPUs (AMD EPYC).", "Of these, the runs added for the analysis of the shells (methods run: r²SCAN) used 25 vCPU-minutes.", "Of these, the runs added for the analysis of the band edges (methods run: r²SCAN) used 21 vCPU-minutes.", "A calculation may also rest on runs that weren't added for it."]}}